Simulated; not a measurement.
{"formula": "PdAuZn", "space_group": "I4mm", "property": "electric field gradients and quadrupole couplings", "method": {"name": "r²SCAN", "program": "our DFT code", "known_error": "These runs use's own PAW data, which differ from the ground state's."}, "notes": ["The gradients are for atoms at rest. Vzz is the tensor's principal value of largest size. A coupling is the size of eQVzz/h, for the isotope's tabulated quadrupole moment Q (Stone, IAEA, INDC(NDS)-0833, 2021).", "Spin–orbit coupling is left out, which can move the gradients at and beside Au. In our tests it moved some heavy elements' by next to nothing, and Bi's in Bi₂Se₃ by over half."], "caution": "Some of these results are doubtful; see the notes after them.", "structure": {"cell": {"a": 2.99, "c": 10.2}, "sites": [["Pd", "2a", 0, 0, 0], ["Au", "2a", 0, 0, 0.3095], ["Zn", "2a", 0, 0, 0.6452]], "relaxed_in": "r²SCAN", "starting_structure": "a calculated one from the Alexandria database"}, "values": {"sites": {"Pd": {"Vzz_1e21_V_per_m2": 1.62, "asymmetry": 0.0, "isotope": "105Pd", "quadrupole_coupling_size_MHz": 25.8, "highest_NQR_line_MHz": 7.75}, "Au": {"Vzz_1e21_V_per_m2": -3.11, "asymmetry": 0.0, "Vzz_axis": "along c", "isotope": "197Au", "quadrupole_coupling_size_MHz": 41.1, "highest_NQR_line_MHz": 20.5}, "Zn": {"Vzz_1e21_V_per_m2": 0.5, "asymmetry": 0.0, "isotope": "67Zn", "quadrupole_coupling_size_MHz": 1.49, "highest_NQR_line_MHz": 0.446}}}, "ground_state": {"method": "r²SCAN", "program": "our DFT code", "energy_above_hull_meV_per_atom": 44, "magnetic_order": "none"}, "notes_on_the_results": {"notes": ["By Löwdin's projections in our DFT code, Au's d orbitals hold 9.78 electrons, and dxy + dx²−y² − (dxz + dyz)/2 − dz² is 0.00, with z along the axis of Vzz. These counts move charge from anions to cations, so they compare only between sites with like neighbours, and to about 0.03 electron. A positive imbalance makes Vzz more positive, but uneven p orbitals, which aren't counted, often outweigh it.", "The gradient at Pd is what is left of large parts that cancel. In our repeats of gradients over 0.3 × 10²¹ V/m² that passed our other checks, our DFT code's and VASP's sizes differed by over a quarter at 3 of 36 sites of Pd.", "The gradient at Au is less sure than the known error says. Those of linear gold(I) were 11 to 38% too small, and those of square-planar gold(III) up to 1.9 mm/s off, most of all where the measured one is near zero.", "At Pd and Zn, a coarser mesh of k-points may change the gradient by up to a quarter, or by 0.04 × 10²¹ V/m² where it is small."]}, "run_times": {"this_property": ["Our DFT code, r²SCAN single point with electric field gradients (3 atoms, 21,952 k-points): 79 s on 4 vCPUs (Intel Xeon).", "Our DFT code, r²SCAN single point with electric field gradients on a coarser k-mesh as a check (3 atoms, 9,000 k-points): 39 s on 4 vCPUs (Intel Xeon).", "Our DFT code, r²SCAN single point (3 atoms, 4,608 k-points): 42 s on 4 vCPUs (Intel Xeon).", "Together these used 11 vCPU-minutes."]}}